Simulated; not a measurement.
{"fragment": "SiCl2", "formula": "SiCl2", "face": "MnP-type RhSi(011)", "about": "Part of a network of reactions for the thermal atomic layer deposition of RhSi on itself. The slab was cut from the crystal at rev-vdW-DF2's lattice (a = 5.570, b = 3.107, c = 6.393 Å), and is 7.0 Å thick, with its lowest 50% of atoms held and Si outermost. In rev-vdW-DF2 it had the lowest surface energy of 38 endings of 9 low-index faces that aren't polar, each in its smallest cell, at chemical potentials midway between those of the film's equilibria with its two neighbouring solids. In rev-vdW-DF2's tests of this slab with Cl, CO and an adatom, a finer k-mesh than the energies' moved an energy of adsorption by up to 0.02 eV (1.2%), and more held layers by 0.05 eV (3.8%), where the percentages are of those energies' mean size. The film is taken to be this form of the crystal, though it may grow in another, or be amorphous.", "method": "Plane-wave PAW DFT. rev-vdW-DF2 made the structures and vibrations, from starts that learned potentials proposed, and r²SCAN+rVV10, optB88-vdW and RPBE are single points on those structures. optB88-vdW is close kin to rev-vdW-DF2, so their agreement shows little, and RPBE has no dispersion, so it binds large fragments too weakly. A star marks what is adsorbed. Each fragment is alone in its cell on a clean face, where a film that grows is crowded and rough. Energies are electronic, with no zero-point energy unless they say so. The slab is Rh48Si48, with its lowest 48 atoms held, in a cell of 1.58 nm² by 22.5 Å, with a dipole correction. Its k-mesh is 2×2 shifted for structures and 2×2 shifted for energies, which are extrapolated from a Gaussian smearing of 0.2 eV. Each energy had a search for lower electronic states. rev-vdW-DF2's also tested for a magnet, and the other methods have spin only where it found one. Free molecules and solids were relaxed in rev-vdW-DF2 too, in cells and meshes of their own, and each method has one cutoff for them and the slab. Atoms count as bonded within 1.22 times the sum of their covalent radii plus 0.1 Å, and hollows of different stacking aren't told apart. Wavenumbers are with the slab held still, so by the reduced mass the stretch of a bond to one of its atoms is too low, by up to about half where that atom is much the lighter.", "search": "The learned potential PET-MAD relaxed 112 starts, which were made by docking it at random sites. It then tried 64 changes to the lowest. Another learned potential relaxed 144 more starts. DFT relaxed 3 of the proposed structures.", "known_errors": ["Against 9 binding energies of H, O and small molecules on Ru, Rh and Ir, derived from measurements, the mean absolute error was 0.33 eV (29% of the mean size) in rev-vdW-DF2, 0.49 (43%) in r²SCAN+rVV10, 0.33 (29%) in optB88-vdW and 0.29 (25%) in RPBE. In rev-vdW-DF2, all of them were too strong. RPBE's error is mostly that of NH₃ and two alkanes, which it binds too weakly or not at all. In rev-vdW-DF2, 7 differences between them of over 0.2 eV (0.61 on average) were 25% off, and 100% had the right sign. So rev-vdW-DF2 missed our pass mark (0.2 eV and 25%, with differences under 50% off and 85% right in sign). Trends between faces are barely tested. No measured case had a halogen, a precursor or a large ligand, or was on Mo or a compound.", "A random 75 early fragments were searched again, about three times as hard and from another seed. In rev-vdW-DF2 that found a state over 0.1 eV lower (3% of a mean formation energy) in 6 of them, by at most 0.8 eV. The larger ones among them had had about 50 to 65 starts on PET-MAD, where later ones have 112."], "first_starts_that_became_something_else_on_PET-MAD": {"SiCl* + Cl*": 9, "2 Cl* + Si*": 1}, "adsorption_energy_eV": {"reaction": "SiCl2(g) → SiCl2*", "rev-vdW-DF2": -2.71, "r²SCAN+rVV10": -3.11, "optB88-vdW": -2.66, "RPBE": -1.89, "range": "1.22 eV, 47% of their mean size (0.45 eV without RPBE)", "signs": "agree"}, "formation_energy_eV": {"reaction": "2 HCl(g) + SiH4(g) → SiCl2* + 3 H2(g)", "rev-vdW-DF2": -2.91, "r²SCAN+rVV10": -3.02, "optB88-vdW": -2.91, "RPBE": -1.98, "range": "1.04 eV, 38% of their mean size (0.11 eV without RPBE)", "signs": "agree"}, "desorption": {"about": "Whole, by detailed balance with an ideal gas, assuming that every collision sticks with no barrier, on 15 sites a nm². It may react sooner. The adsorbate's atoms vibrate harmonically on a rigid slab, with imaginary modes and those under 50 cm⁻¹ raised to that, which understates the entropy of what is loosely bound.", "°C": [200, 300, 400], "rev-vdW-DF2_zero_point_change_on_adsorbing_eV": 0.05, "free_energy_of_adsorption_at_10_Pa_eV": {"rev-vdW-DF2": [-1.39, -1.14, -0.88], "r²SCAN+rVV10": [-1.79, -1.53, -1.28], "optB88-vdW": [-1.34, -1.08, -0.83], "RPBE": [-0.58, -0.32, -0.07]}, "log10_rate_constant_per_s": {"rev-vdW-DF2": [-10.9, -6.1, -2.8], "r²SCAN+rVV10": [-15.2, -9.6, -5.7], "optB88-vdW": [-10.4, -5.7, -2.4], "RPBE": [-2.3, 1.0, 3.3], "range": [12.9, 10.6, 9.0], "range_without_RPBE": [4.8, 3.9, 3.3]}}, "in_rev-vdW-DF2": {"bonded": "Si to 2 Rh", "bonds_to_the_slab_Å": {"Si2–Rh(s)": [2.33, 2.34]}, "own_bonds_Å": {"Cl1–Si2": 2.1, "Si2–Cl3": 2.09}, "bader_charge_e": 0.3, "bader_charges_e": {"Cl1": -0.72, "Si2": 1.76, "Cl3": -0.73}, "work_function_eV": {"clean": 4.84, "with_it": 4.99}, "d_band_centre_of_the_bonded_atoms_when_clean_eV": -2.06, "largest_move_of_a_slab_atom_Å": 0.17, "wavenumbers_cm-1": "36 52 67 129 135 243 250 484 511", "poses_and_their_eV_above_it_on_the_structures_mesh": [["Si to 2 Rh", 0.0], ["Si to 2 Rh and 2 Si; Cl to 1 Si", 0.39]], "structure_Å": "Cl1 0.00 0.00 2.67; Si2 1.20 1.07 1.33; Cl3 2.25 2.35 2.60; Rh(s) 0.27 1.92 -0.64; Rh(s) 2.27 -0.03 -0.44"}, "run_times": ["a search for a fragment's poses with the learned potential PET-MAD (99 atoms): 401 s on 16 vCPUs (AMD EPYC).", "relaxations with a learned potential, and not DFT (99 atoms): 7 s on one shared H100.", "rev-vdW-DF2 relaxation of a slab, 4 runs (96 to 99 atoms): 34 to 115 s each on 16 vCPUs (AMD EPYC).", "rev-vdW-DF2 single point on a slab, with a search for lower electronic states, 3 runs (96 to 99 atoms): 20 to 224 s each on 16 vCPUs (AMD EPYC).", "r²SCAN+rVV10 single point on a slab, with a search for lower electronic states, 2 runs (96 to 99 atoms): 98 to 174 s each on 16 vCPUs (AMD EPYC).", "optB88-vdW single point on a slab, with a search for lower electronic states, 2 runs (96 to 99 atoms): 34 to 45 s each on 16 vCPUs (AMD EPYC, Intel Xeon).", "RPBE single point on a slab, with a search for lower electronic states, 2 runs (96 to 99 atoms): 19 to 24 s each on 16 vCPUs (AMD EPYC).", "rev-vdW-DF2 force constants of an adsorbate by finite differences in the DFT code (99 atoms): 276 s on 16 vCPUs (AMD EPYC)."]}